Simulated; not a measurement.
{"formula": "ZnInGaSe4", "space_group": "I-4", "property": "Seebeck coefficient against doping and temperature", "of": {"carriers": "electrons"}, "method": {"name": "Boltzmann equation at a constant relaxation time, on r²SCAN's bands with spin–orbit coupling and without rVV10", "program": "The DFT code and BoltzTraP2 26.3.1", "known_error": "In our only tests with gaps over 1 eV in r²SCAN, on three oxides and TiCoSb, whose gaps reach 2.2 eV, it fell short of all 14 measured coefficients, typically by a third."}, "notes": ["BoltzTraP2 interpolated the bands from 212 k-points that symmetry leaves distinct, and misses further points near the edges by about 1 meV.", "Each mass is that of one parabolic band with as many electrons and the same conductivity or Seebeck coefficient.", "The values without an axis are for grains of all orientations side by side.", "While one sign of carrier conducts, the coefficient depends on how the relaxation time changes with energy, and not on its length. The second set of values has scattering in proportion to the density of states, which in doped crystals missed measurements by more, nearly always falling short, and sometimes had the wrong sign.", "Doping only moves the Fermi level in the static crystal's bands, which is crude at 10²¹ per cm³. Phonon drag and polarons are left out, and whether the crystal can be so doped or so heated isn't calculated.", "The remaining notes are on the crystal's structure and ground state.", "The gap in r²SCAN+rVV10 is typically 20 to 30% too narrow, by our tests."], "caution": "Some of these results are doubtful; see the notes after them.", "values": {"net_doping_per_cm3": [1e+18, 1e+19, 1e+20, 1e+21], "seebeck_coefficient_microvolt_per_K": {"300 K": [-256, -96, -26, null], "600 K": [-348, -166, -53, null], "900 K": [-406, -218, -85, null]}, "seebeck_coefficient_with_scattering_by_density_of_states_microvolt_per_K": {"300 K": [-205, -58, -4, null], "600 K": [-290, -113, -9, null], "900 K": [-342, -154, -19, null]}, "seebeck_coefficient_by_axis_microvolt_per_K": {"a": {"300 K": [-257, -97, -27, null], "600 K": [-348, -167, -55, null], "900 K": [-407, -219, -88, null]}, "c": {"300 K": [-256, -95, -25, null], "600 K": [-346, -164, -49, null], "900 K": [-403, -214, -76, null]}}, "conductivity_over_relaxation_time_1e18_per_ohm_m_s": {"300 K": [0.17, 1.6, 11, null], "600 K": [0.16, 1.5, 10, null], "900 K": [0.14, 1.4, 9.9, null]}, "conductivity_over_relaxation_time_by_axis_1e18_per_ohm_m_s": {"a": {"300 K": [0.18, 1.7, 12, null], "600 K": [0.16, 1.5, 11, null], "900 K": [0.15, 1.4, 11, null]}, "c": {"300 K": [0.16, 1.4, 9.3, null], "600 K": [0.14, 1.3, 9.0, null], "900 K": [0.13, 1.2, 8.4, null]}}, "undoped_seebeck_coefficient_microvolt_per_K": {"900 K": -586}, "undoped_seebeck_coefficient_with_scattering_by_density_of_states_microvolt_per_K": {"900 K": -899}, "undoped_seebeck_coefficient_by_axis_microvolt_per_K": {"a": {"900 K": -586}, "c": {"900 K": -587}}, "undoped_conductivity_over_relaxation_time_1e18_per_ohm_m_s": {"900 K": 0.00021}, "undoped_conductivity_over_relaxation_time_by_axis_1e18_per_ohm_m_s": {"a": {"900 K": 0.00022}, "c": {"900 K": 0.00019}}, "undoped_carriers_of_each_sign_per_cm3": {"900 K": 1200000000000000.0}, "fermi_level_above_the_conduction_band_bottom_eV": {"300 K": [-0.01, 0.1, 0.39, null], "600 K": [-0.08, 0.07, 0.38, null], "900 K": [-0.17, 0.03, 0.35, null]}, "conductivity_mass_in_electron_masses": {"300 K": [0.16, 0.18, 0.26, null], "600 K": [0.18, 0.19, 0.27, null], "900 K": [0.2, 0.21, 0.28, null]}, "seebeck_mass_in_electron_masses": {"300 K": [0.15, 0.16, 0.19, null], "600 K": [0.16, 0.16, 0.19, null], "900 K": [0.17, 0.17, 0.21, null]}, "highest_power_factor_over_relaxation_time_1e10_W_per_m_K2_s": {"300 K": 1.5, "600 K": 4.1, "900 K": 8.4}, "doping_at_that_power_factor_per_cm3": {"300 K": 5e+18, "600 K": 2e+19, "900 K": 2e+20}, "seebeck_coefficient_at_that_power_factor_microvolt_per_K": {"300 K": -134, "600 K": -138, "900 K": -72}, "with_a_coefficient_of_at_least_100_microvolt_per_K": {"highest_power_factor_over_relaxation_time_1e10_W_per_m_K2_s": {"900 K": 7.5}, "doping_at_that_power_factor_per_cm3": {"900 K": 3e+19}, "seebeck_coefficient_at_that_power_factor_microvolt_per_K": {"900 K": -134}}, "gap_of_these_bands_eV": 1.62}, "structure": {"cell": {"a": 5.556, "c": 11.401}, "sites": [["Zn", "2a", 0, 0, 0], ["In", "2c", 0, 0.5, 0.25], ["Ga", "2b", 0, 0, 0.5], ["Se", "8g", 0.2193, 0.2733, 0.6261]], "relaxed_in": "r²SCAN+rVV10", "starting_structure": "a calculated one, made by putting other elements into a structure from the Materials Project or the Crystallography Open Database and relaxing it with the learned potential PET-OMat"}, "ground_state": {"method": "r²SCAN+rVV10", "program": "dft", "energy_above_hull_meV_per_atom": 3, "magnetic_order": "none"}, "notes_on_the_results": {"notes": ["The bands have a gap of 1.62 eV, against a gap of 1.74 eV without spin–orbit coupling.", "Within 0.3 eV of their bottom, the conduction bands have minima at Γ (one valley).", "The undoped values hang on the gap, and the coefficient above all on the assumption that electrons and holes have the same relaxation time. At 900 K they hold only for a perfect crystal, since a real one's defects can outnumber so few carriers. At 900 K the coefficient can be tens of μV/K off, since the sums count no state over 18 kT from the Fermi level. At 300 and 600 K the gap is too wide for the sums to give them.", "A null Seebeck coefficient at one doping is where the Fermi level would lie over 0.5 eV beyond the gap, which wasn't calculated.", "The highest power factor is sought among the dopings of 10¹⁷ to 10²¹ per cm³ that give the coefficient the carriers' own sign, and leave the Fermi level within 0.5 eV of the gap. At 900 K it is still rising at one of those limits. At 900 K its coefficient is under 100 μV/K in size, so the carriers' own conduction of heat would leave a poor thermoelectric."]}, "run_times": {"this_property": ["r²SCAN single point, 2 runs (7 atoms): 7 s (4×4×4 k-mesh) and 13 s (245 k-points) on 4 vCPUs (AMD EPYC).", "r²SCAN single point with band energies, 2 runs (7 atoms, 4×4×4 k-mesh): 8 s (bands at 3 k-points) and 13 s (bands at 49 k-points) on 4 vCPUs (AMD EPYC).", "r²SCAN+SOC single point with band energies, 3 runs (7 atoms, 4×4×4 k-mesh): from 14 s (bands at 39 k-points) to 39 s (bands at 112 k-points) on 16 vCPUs (Intel Xeon), summing to 83 s.", "r²SCAN+SOC single point with band energies (7 atoms, 4×4×4 k-mesh, bands at 3 k-points): 28 s on 4 vCPUs (Intel Xeon).", "BoltzTraP2, band interpolation and Boltzmann transport (7 atoms, 10 bands, 212 irreducible k-points): 13 s on 4 vCPUs (AMD EPYC).", "BoltzTraP2, band interpolation and search for valleys (7 atoms, 10 bands, 212 irreducible k-points): 13 s on 4 vCPUs (AMD EPYC).", "Together these used 28 vCPU-minutes."]}}